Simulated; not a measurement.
{"formula": "NiScON", "space_group": "P4/mmm", "property": "surface energy and band edges", "of": {"face": "(1 1 2)", "termination": "NiScON, with NiScON at 1.53 Å beneath it as cut"}, "method": {"name": "r²SCAN on a slab, with HSE06 for the band edges that are marked so", "program": "dft"}, "notes": ["The cut breaks 7.5 Ni–N (2.12 Å), 7.5 Ni–O (2.19 Å), 7.5 Sc–N (2.19 Å) and 7.5 Sc–O (2.12 Å) bonds per nm², for the two new faces together.", "The slab is bare and stoichiometric. A learned potential (PET-OMat) chose its cut and starting positions, from which r²SCAN relaxed it, with its middle held.", "The remaining notes are on the crystal's structure and ground state.", "r²SCAN can choose the wrong magnetic order, or give one to a crystal that really has none."], "caution": "Some of these results are doubtful; see the notes after them.", "structure": {"cell": {"a": 3.103, "c": 4.241}, "sites": [["Ni", "1a", 0, 0, 0], ["Sc", "1d", 0.5, 0.5, 0.5], ["O", "1c", 0.5, 0.5, 0], ["N", "1b", 0, 0, 0.5]], "relaxed_in": "r²SCAN", "starting_structure": "a calculated one from the Open Quantum Materials Database", "slab": {"atoms": 88, "thickness_A": 16.8, "surface_cell": {"a": 6.1, "b": 8.78, "gamma": 90.0}}}, "values": {"surface_energy_J_per_m2": null, "ionisation_energy_eV": null, "electron_affinity_eV": null}, "ground_state": {"method": "r²SCAN", "program": "dft", "energy_above_hull_meV_per_atom": 252, "magnetic_order": "antiferromagnetic"}, "notes_on_the_results": {"notes": ["The slab, or the cell that it's set against, may not have kept the crystal's state of spins and orbitals, since the slab has under a quarter of that cell's gap. So its figures are unreliable, and none is given as a value.", "The remaining notes are on the crystal's structure and ground state.", "Without a U, the gap in r²SCAN of a compound with moments on an open d shell can be several times too narrow."], "on_the_method": {"known_error": "None applies, since it gives no value."}}, "run_times": {"this_property": ["The learned potential PET-OMat, first guess at the structure, which DFT may not use (8 atoms): 7 s on 4 vCPUs (AMD EPYC).", "The learned potential PET-OMat, screening and relaxations of candidate slabs, 4 runs (at most 96 atoms): from 27 s (1 face) to 1.7 min (12 faces) on 16 vCPUs (AMD EPYC), summing to 3.4 min.", "r²SCAN relaxation in a fixed cell, 7 runs (spin-polarised, cell with vacuum): from 28 s (24 atoms, 32 k-points, 4 steps) to 4.9 min (88 atoms, 30 k-points, 5 steps) on 16 vCPUs (AMD EPYC), summing to 12 min.", "r²SCAN single point, 13 runs (spin-polarised): from 15 s (40 atoms, 9 k-points, cell with vacuum) to 11 min (96 atoms, 56 k-points, cell with vacuum) on 16 vCPUs (AMD EPYC), summing to 33 min.", "r²SCAN single point, 4 runs (spin-polarised): from 17 s (8 atoms, 400 k-points) to 40 s (8 atoms, 500 k-points) on 4 vCPUs (AMD EPYC), summing to 1.9 min.", "r²SCAN single point with band energies, 3 runs (spin-polarised, cell with vacuum): from 53 s (40 atoms, 50 k-points, bands at 28 k-points) to 7.2 min (88 atoms, 63 k-points, bands at 20 k-points) on 16 vCPUs (AMD EPYC), summing to 9.5 min.", "r²SCAN single point with band energies, 2 runs (8 atoms, bands at 1 k-point, spin-polarised): 9 s (105 k-points) and 13 s (250 k-points) on 4 vCPUs (AMD EPYC).", "HSE06 single point with band energies (8 atoms, 105 k-points, bands at 2 k-points, spin-polarised): 14 s on 16 vCPUs (AMD EPYC).", "HSE06 single point, 3 runs (spin-polarised, cell with vacuum): from 84 s (24 atoms, 18 k-points) to 12 min (56 atoms, 12 k-points) on 16 vCPUs (AMD EPYC), summing to 16 min.", "Together these used 20 vCPU-hours.", "These runs were for 4 cuts of its faces together."]}}